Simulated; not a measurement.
{"formula": "YFeO3", "space_group": "Pnma", "property": "relaxed structure and formation energy", "method": {"name": "r²SCAN+U (U = 2.5 eV on Fe)", "program": "dft", "known_error": "On oxides and halides with a U in our tests, it missed measured formation enthalpies by 0.03 eV per atom and volumes by 1% on average. Its competing phases and elements may have used any of our builds. Put on one zero, their energies agreed within 0.13 meV per atom in nine of ten, but about one magnetic run in fifty ended in another state."}, "notes": ["A learned potential took the relaxation's first steps, and DFT finished it. No distortion of lower symmetry was looked for, except any that an order of spins or orbitals brings, so the crystal may be unstable against one.", "The hull is built from a list of measured and predicted phases of these elements, in the same method. Most of those were relaxed by a learned potential and then loosely by DFT, which in a few left the potential's cell as it was.", "The energies of the metals with a U, and of O₂, F₂ and Cl₂, each have a shift that is fitted to measured formation enthalpies.", "A label such as O1 counts that element's sites, in the structure's order.", "The formation energy is relative to hcp Y (ferromagnetic in r²SCAN, unlike the real metal; the moments lower that metal by about 40 meV per Y atom), Fe's fitted energy and O₂'s fitted energy.", "In our tests on oxides, the gap in r²SCAN with a U missed measured ones by 0.5 eV on average, and was about as often too wide as too narrow.", "r²SCAN+U can choose the wrong magnetic order, or give one to a crystal that really has none."], "structure": {"cell": {"a": 5.602, "b": 7.628, "c": 5.286}, "sites": [["Y", "4c", 0.0687, 0.25, 0.4811], ["Fe", "4a", 0, 0, 0], ["O", "4c", 0.459, 0.25, 0.6128], ["O", "8d", 0.1958, 0.558, 0.6929]], "relaxed_in": "r²SCAN+U (U = 2.5 eV on Fe)", "before_relaxation": {"source": "a measured one from the Crystallography Open Database", "space_group": "Pnma", "cell": {"a": 5.588, "b": 7.595, "c": 5.274}, "sites": [["Y", "4c", 0.0685, 0.25, 0.4821], ["Fe", "4a", 0, 0, 0], ["O", "4c", 0.4603, 0.25, 0.6104], ["O", "8d", 0.1954, 0.5567, 0.6922]]}}, "values": {"formation_energy_eV_per_atom": -2.871, "energy_above_hull_meV_per_atom": 0, "band_gap_eV": 2.69, "gap_is_direct": true, "least_direct_gap_eV": 2.69, "density_g_per_cm3": 5.67, "volume_Å3_per_atom": 11.29, "magnetic_order": "antiferromagnetic", "kind_of_order_is_decided_in_this_method": true, "net_moment_μB_per_formula_unit": 0.0, "dimensions_of_bonding": 3, "is_polar": false, "nearest_neighbours_Å": {"Fe–O": 2.01, "Y–O": 2.23}, "neighbours": {"Y": "8 O at 2.23 to 2.70 Å [1 more O at 3.20 Å]", "Fe": "6 O (4 at 2.01 and 2 at 2.03 Å) [FeO₆ octahedron]", "O1": "2 Fe at 2.01 Å (143° apart) and 2 Y at 2.23 and 2.29 Å", "O2": "2 Fe at 2.01 and 2.03 Å (145° apart) and 3 Y (1 at 2.28, 1 at 2.49 and 1 at 2.70 Å)"}, "shortest_distances_of_other_pairs_Å": {"Y–Fe": 3.08, "Y–Y": 3.72, "Fe–Fe": 3.81}, "lowest_mixture_of_other_formulas": [{"formula": "Y3Fe5O12", "space_group": "Ia-3d", "share_of_atoms": 0.8, "formation_energy_eV_per_atom": -2.583, "structure_is_from": "the Materials Project"}, {"formula": "Y2O3", "space_group": "Ia-3", "share_of_atoms": 0.2, "formation_energy_eV_per_atom": -3.96, "structure_is_from": "the Materials Project"}], "energy_above_that_mixture_meV_per_atom": -12}, "measured": ["Measured at an unlisted temperature: a = 5.588 Å, b = 7.595 Å and c = 5.274 Å (Acta Crystallographica B, 1995; COD 2101386). The relaxed volume is 0.9% larger. In the measured cell, the relaxed fractional coordinates put every atom within 0.02 Å of its measured place.", "The measured optical gap is 2.42 eV, assuming a direct gap, at an unstated temperature, from a Tauc plot of absorption, on a nanopowder, taken here to be of the form with space group Pnma (Wang and Wang, Materials, 2019).", "The measured magnetic order is antiferromagnetic, in a G-type pattern with slight canting (quoted by Hahn et al., arXiv:1309.3683, 2013).", "The measured Néel temperature is 640 K (quoted by Hahn et al., arXiv:1309.3683, 2013).", "The measured direction of the moments is along the 5.3 Å axis (quoted by Hahn et al., arXiv:1309.3683, 2013).", "The measured hyperfine field of its Fe atoms is 55.2 T, at 77 K, by Mössbauer spectroscopy, on a powder (Salazar-Rodriguez et al., Nanomaterials, 2022).", "The measured isomer shift of its Fe atoms is 0.36 mm/s, against α-iron, at room temperature, by Mössbauer spectroscopy, on a powder (Cristóbal et al., Materials Research Bulletin, 2015).", "A real order can be non-collinear, or repeat over a longer distance than any of the few arrangements that are calculated.", "Measured: band gap 2.6 eV (n-type).", "Measured: band gap 2.58 eV.", "Measured: band gap 2.58 eV (indirect, n-type).", "Measured: band gap 2.6 eV.", "Measured: density 5.667 g/cm³ (perovskite, from unit-cell volume).", "Measured: volume 11.19 Å³/atom (diffraction)."], "notes_on_the_results": {"notes": ["Through its 8 O, Y shares faces with 2 Fe, edges with 4 Y and 4 Fe, and corners with 6 Y and 2 Fe. Through its 6 O, Fe shares faces with 2 Y, edges with 4 Y, and corners with 2 Y and 6 Fe (Fe–O–Fe 143 to 145°).", "Another structure of this formula, one from the Materials Project in space group P6_3cm, lies 25 meV per atom above the crystal.", "The relaxed crystal is itself among the listed phases, one from the Materials Project, and the Materials Project or the COD lists a sample in its space group.", "Occupations of the d shells' natural orbitals, out of 1 for each spin, with U = 2.5 eV on Fe: Fe, majority 1.00 × 3, 0.99 × 2 and minority 0.28, 0.27, 0.10, 0.09 × 2.", "The band gap is direct, at the zone-boundary point k = (0, 0.5, 0.5). Here k is in the reciprocal axes of the conventional cell."]}, "run_times": {"relaxation_and_ground_state": ["r²SCAN+U single point, 18 runs: from 8 s (20 atoms, 36 k-points, light settings) to 40 s (40 atoms, 18 k-points, spin-polarised, light settings) on 4 vCPUs (AMD EPYC), summing to 5.8 min.", "r²SCAN+U single point, 13 runs (spin-polarised): from 9 s (40 atoms, 3×3×3 k-mesh, light settings) to 18 s (40 atoms, 24 k-points, light settings) on 16 vCPUs (AMD EPYC), summing to 3.1 min.", "r²SCAN+U relaxation, 3 runs (20 atoms, spin-polarised): from 10 s (36 k-points, 6 steps) to 43 s (200 k-points, 11 steps) on 16 vCPUs (AMD EPYC), summing to 67 s.", "r²SCAN+U search for the lowest filling of the orbitals (20 atoms, 18 k-points, spin-polarised, light settings): 28 s on 4 vCPUs (AMD EPYC).", "r²SCAN+U single point with band energies, 2 runs (20 atoms, 180 k-points, spin-polarised): 14 s (bands at 5 k-points) and 21 s (bands at 102 k-points) on 16 vCPUs (AMD EPYC).", "Together these used 1.7 vCPU-hours."]}}